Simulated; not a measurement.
{"formula": "FrCl3", "space_group": "Pnma", "property": "spin–orbit splittings at the band edges", "method": {"name": "r²SCAN with spin–orbit coupling", "program": "dft", "known_error": "In our tests on 11 semiconductors with no atom heavier than tellurium, r²SCAN's split-off energies were typically 5% under the measured ones (in Carrier and Wei, arXiv:cond-mat/0403409), while its gaps are usually too narrow, and its spin splittings have had only one test against measurement (Sakano et al., arXiv:1205.3005)."}, "notes": ["The bands, and so the gap, were made self-consistent with spin–orbit coupling, with no atom moved.", "The crystal has an inversion, which with time reversal keeps every level twofold, so no band's spins are split.", "Coordinates of k are in the reciprocal axes of the conventional cell.", "The remaining notes are on the crystal's structure and ground state.", "Nearly all the compounds of Fr from which the hull is built are copies of like elements' compounds, so a missing competing phase is likelier than usual.", "DFT overbinds the Cl₃⁻ ion. In our test of the free ion, Cl⁻ and Cl₂ bind by 1.07 eV in CCSD(T), but by 1.50 in r²SCAN and 1.29 in HSE06. So a crystal that holds it can seem more stable than it is, by about that difference for each ion. In our tests on three salts of Br₃⁻ and I₃⁻, which are measured from the solid halogens, r²SCAN and HSE06 differed by under 0.1 eV, against 0.6 to 0.7 for those of F₃⁻.", "The gap of a halide in r²SCAN+rVV10 is typically 25 to 35% too narrow, by our tests."], "values": {"r²SCAN_gap_without_the_coupling_eV": 2.8, "r²SCAN_gap_with_the_coupling_eV": 2.76, "valence_top_at": "Γ", "conduction_bottom_at": "near k = (0, 0, 0.4)", "valence_spin_splitting_meV": 0, "valence_spin_splitting_coefficient_α_eV_Å": 0, "conduction_spin_splitting_meV": 0, "conduction_spin_splitting_coefficient_α_eV_Å": 0}, "structure": {"cell": {"a": 8.868, "b": 6.401, "c": 9.634}, "sites": [["Fr", "4c", 0.1966, 0.25, 0.0531], ["Cl", "4c", 0.1067, 0.25, 0.5794], ["Cl", "4c", 0.2983, 0.25, 0.3998], ["Cl", "4c", 0.4399, 0.25, 0.7508]], "relaxed_in": "r²SCAN+rVV10", "starting_structure": "a guess, made by putting other elements into another crystal's structure, with its cell estimated from like compounds, by learned potentials and a fit to DFT's volumes"}, "ground_state": {"method": "r²SCAN+rVV10", "program": "dft", "energy_above_hull_meV_per_atom": 0, "magnetic_order": "none"}, "notes_on_the_results": {"notes": ["Without the coupling, neither edge is a threefold level that lies clear of the other bands, so no split-off energy is given."]}, "run_times": {"this_property": ["r²SCAN single point, 2 runs (16 atoms): 35 s (24 k-points) and 41 s (72 k-points) on 4 vCPUs (Intel Xeon).", "r²SCAN single point with band energies (16 atoms, 24 k-points, bands at 58 k-points): 8 s on 16 vCPUs (AMD EPYC).", "r²SCAN single point with band energies, 2 runs (16 atoms, 24 k-points): 39 s (bands at 7 k-points) and 44 s (bands at 8 k-points) on 4 vCPUs (Intel Xeon).", "r²SCAN+SOC single point with band energies (16 atoms, 24 k-points, with a search for the band edges over many further k-points): 11 min on 16 vCPUs (Intel Xeon).", "Together these used 3.1 vCPU-hours."]}}